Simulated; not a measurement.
{"step": "O–H → H on another O, sought towards the channel's middle, in a cell of charge +1", "site": "one of the stack's own O atoms", "place": "1.3 Å into the amorphous Al₂O₃ from interface 2, amorphous InGaZn₄O₇ over amorphous Al₂O₃", "stack": "amorphous Al₂O₃ on amorphous InGaZn₄O₇", "series": ["a proton's hop in amorphous Al₂O₃, towards the channel's middle, in a stack of amorphous Al₂O₃ on amorphous InGaZn₄O₇, by its depth at interface 2, amorphous InGaZn₄O₇ over amorphous Al₂O₃"], "model": "The clean cell has 273 atoms and is 11.0 × 11.0 Å in the plane. It repeats 14 Å of amorphous InGaZn₄O₇ and 11 Å of amorphous Al₂O₃, with no vacuum. The periodic stack has 14 Å of amorphous InGaZn₄O₇ and 11 Å of amorphous Al₂O₃, with two abrupt interfaces and no hydrogen. Both glasses were melted and quenched together, with walls to keep their cations from mixing, on the learned potential NEP89, and then annealed on the learned potential PET-MAD, while a restraint kept the layers from polarising along the normal. This one was chosen from 10 that r²SCAN relaxed, by their energies, gaps, built-in fields and odd coordinations. r²SCAN aged it by keeping whichever of 490 local disturbances lowered it, and relaxed its atoms and its period at a fixed area. The disorder of so small a cell leaves a built-in field of about 0.6 V/nm in the amorphous Al₂O₃, in r²SCAN. It is one model of many possible local structures.", "method": "Plane-wave PAW DFT in our DFT code, with waves that fade out about a cutoff of 510 eV and end at 561, the one k-point (¼, ¼, ¼) and 0.01 eV of Gaussian smearing. A model of springs sketched routes for this step, with its possible partners and the sides from which they meet. A learned potential followed those, and proposed 3 routes. The meta-GGA r²SCAN took a single point at each one's top, and relaxed the ends of each, with all atoms free in a fixed lattice. It ran a climbing-image nudged elastic band of five inner images on 1 of them. The screened hybrid HSE06 then relaxed that route's ends and band again. The values in the double range-separated hybrid HISS are single points on HSE06's structures. A charge's periodic images are removed by this study's own solution of Komsa and Pasquarello's model for layered dielectrics. A band edge is the bulk's in the same functional, lined up by the potential in its layer. Every functional's start, top and end were solved with a search for lower electronic states. This is one step at one site of one model, and another mechanism can be lower. The energies have no vibrations, tunnelling or temperature.", "known_errors": "Against 10 measured activation energies of H₂'s reaction with dangling bonds and of the H's loss, with zero-point terms, HSE06 was 0.35 eV off on average (16% of their size). That missed our marks, but beat predicting no change between like cases. The others' mean misses were: HISS 0.36 eV (17%), r²SCAN 0.39 eV (18%). At the Si and Ge of a channel, its barriers counted from H₂ in the gas were on average 0.33 eV too low (21%), and its energies to free an H atom 0.48 eV too high (18%). Some of the measured barriers count from H₂ dissolved in the oxide, which could move that first error by 0.1 eV (6%) either way. Those are all in Si, SiGe, SiC or SiO₂, and no other material's, passivant's or step's energy was checked. In 162 cases drawn at random, a wider search from another seed found a top over 0.1 eV lower in r²SCAN for 11, by up to 1.05 eV (65% of its barrier). In 124 cases, VASP's r²SCAN barrier on the same structures differed by 0.01 eV on average (0.9%).", "notes": ["In r²SCAN another route's start, with the reactants placed otherwise, lies 0.15 eV under this one's, so the barrier from there is that much higher.", "In r²SCAN another route's end, with the products placed otherwise, lies 0.28 eV under this one's, so the barrier from there is that much higher.", "The two paths differ in whether In20–O135 changes, so some of the functionals' spread may come from that."], "conventions": "The reaction energy is the end's less the start's. Each is this route's own local minimum, with the reactants or the products side by side, and their lowest form can lie well under it. Atoms keep their numbers in the clean stack, but for added ones and the site's own H, which follow those, and z runs across the layers. Each near atom is given in one periodic image, so a bond may cross the cell's edge. An IAO charge is an atom's charge in our DFT code's intrinsic atomic orbitals. This thin cell's gap is wider than the bulk's, so it can hold a carrier on atoms that it would leave in a thick layer.", "bonds_in_HSE06": {"broken": ["In17–O226", "O135–H274"], "formed": ["In20–O135", "O226–H274"]}, "barrier_eV": {"HSE06": 0.24, "HISS": 0.28, "r²SCAN": 0.24}, "reverse_barrier_eV": {"HSE06": 0.33, "HISS": 0.39, "r²SCAN": 0.32}, "reaction_energy_eV": {"HSE06": -0.09, "HISS": -0.11, "r²SCAN": -0.07}, "agreement_of_the_functionals": {"spread_of_the_barrier": "0.04 eV, or 17% of HSE06's barrier", "all_give_the_reaction_energy_one_sign": true}, "paths": {"HSE06": {"distance_along_it_angstrom": [0.0, 0.41, 0.74, 1.14, 1.46, 1.86, 2.16], "uncorrected_energy_eV": [0.0, 0.03, 0.09, 0.25, 0.06, -0.05, -0.06], "lengths_angstrom": {"In17–O226": [2.36, 2.49, 2.71, 2.93, 2.96, 2.91, 2.91], "In20–O135": [2.55, 2.55, 2.53, 2.45, 2.39, 2.26, 2.24], "O135–H274": [0.97, 0.98, 1.0, 1.2, 1.55, 1.82, 1.9], "O226–H274": [2.13, 1.95, 1.69, 1.25, 1.02, 0.98, 0.98]}}, "r²SCAN": {"distance_along_it_angstrom": [0.0, 0.41, 0.8, 1.18, 1.52, 1.84, 2.18], "uncorrected_energy_eV": [0.0, 0.03, 0.11, 0.26, 0.07, -0.03, -0.05], "lengths_angstrom": {"In17–O226": [2.36, 2.47, 2.72, 2.93, 2.96, 2.93, 2.94], "O135–H274": [0.98, 0.98, 1.01, 1.2, 1.58, 1.81, 1.95], "O226–H274": [2.16, 2.0, 1.69, 1.26, 1.02, 0.99, 0.98]}}}, "hydrogen's_vibrations_in_r²SCAN": {"moving_atoms_with_all_others_held": ["H274"], "harmonic_modes_per_cm": {"start": [723, 1022, 3475], "top": ["856i", 1321, 1554], "end": [809, 958, 3369]}, "zero_point_energy_to_add_eV": {"barrier": {"H": -0.145, "D": -0.103}, "reverse_barrier": {"H": -0.14, "D": -0.099}, "reaction_energy": {"H": -0.005, "D": -0.004}}}, "rates": {"about": "Estimates as (kT/h) exp(−barrier/kT), with any zero-point term above, and with no entropy or tunnelling. They are for atoms that already lie as at that end, so the supply of a reactant isn't in them. A barrier under 0.15 eV has none, nor has a path with no top between its ends, or an end that is held or that lies over a dip. The isotope ratio is from the harmonic partition functions of the modes above. An error of 0.1 eV is a factor of 18 at 125 °C, and of 6 at 400 °C.", "reverse at 125 °C": {"log10_per_second": {"HSE06": 10.5, "HISS": 9.8, "r²SCAN": 10.6}, "spread_in_decades": 0.8, "rate_over_that_with_D_for_every_moving_H": 3.6}, "reverse at 400 °C": {"log10_per_second": {"HSE06": 11.7, "HISS": 11.3, "r²SCAN": 11.8}, "spread_in_decades": 0.5, "rate_over_that_with_D_for_every_moving_H": 2.3}}, "electrons_in_HSE06": {"gap of amorphous InGaZn₄O₇, eV": 2.47, "start": {"iao_charges": {"H274": 0.38, "O135": -0.75, "O226": -1.12}}, "top": {"iao_charges": {"H274": 0.36, "O135": -0.83, "O226": -1.08}}, "end": {"iao_charges": {"H274": 0.37, "O135": -0.89, "O226": -1.0}}}, "ends_in_HSE06": {"start": [{"atom": "H274", "bonds_angstrom": {"O135": 0.971}}, {"atom": "O135", "bonds_angstrom": {"H274": 0.971, "Al152": 1.835, "Al154": 1.968}, "bond_angles_degrees": [98.5, 101.9, 125.7]}, {"atom": "O226", "bonds_angstrom": {"Zn59": 1.965, "Zn26": 2.049, "In20": 2.218, "In17": 2.364}, "bond_angles_degrees": [80.6, 92.9, 97.5, 122.0, 123.6, 136.6]}], "end": [{"atom": "H274", "bonds_angstrom": {"O226": 0.976}}, {"atom": "O135", "bonds_angstrom": {"Al152": 1.756, "Al154": 1.869, "In20": 2.236}, "bond_angles_degrees": [100.9, 121.5, 137.6]}, {"atom": "O226", "bonds_angstrom": {"H274": 0.976, "Zn59": 1.989, "Zn26": 2.093}, "bond_angles_degrees": [94.2, 107.0, 110.9]}]}, "near_atoms_in_HSE06_angstrom": {"start": {"H274": [-0.1, -0.23, -0.37], "O135": [0.54, -0.46, -1.06], "O226": [0.2, 0.74, 1.5], "In20": [1.92, -0.59, 1.07], "Al154": [0.11, 0.98, -2.33], "Zn26": [-0.72, 2.32, 0.58], "Al152": [0.21, -2.25, -1.32], "O113": [-0.28, -2.46, 0.38], "O223": [-1.61, 0.49, -2.15], "O267": [-0.06, 2.52, -1.24], "Zn59": [-1.32, 0.15, 2.59], "Zn58": [-2.28, -2.01, 0.29], "O240": [2.77, 1.37, 0.43], "O254": [1.82, 1.48, -2.24], "O95": [-2.81, -0.76, 1.65], "O221": [-1.1, -2.3, -2.49], "O84": [1.16, 3.33, 0.79], "O109": [3.27, -1.62, -0.18], "O139": [2.81, 0.21, 2.86], "In17": [1.95, 2.09, 2.33], "O129": [1.75, -2.99, -1.87], "O100": [2.53, -0.84, -3.23]}, "top, those over 0.1 Å from the start": {"H274": [0.0, 0.0, 0.0], "O226": [-0.05, 0.53, 1.12], "Al154": [0.1, 0.9, -2.27], "O113": [-0.29, -2.56, 0.4], "O139": [2.42, 0.16, 2.89], "In17": [2.07, 2.14, 2.34]}, "end, those over 0.1 Å from the start": {"H274": [-0.39, 0.2, 0.37], "O135": [0.66, -0.5, -1.04], "O226": [-0.19, 0.66, 1.21], "In20": [1.79, -0.66, 0.88], "Al154": [0.15, 0.83, -2.24], "Zn26": [-0.82, 2.53, 0.52], "Zn59": [-1.48, 0.11, 2.63], "O95": [-2.9, -0.82, 1.65], "O139": [2.25, 0.11, 2.8], "In17": [2.06, 2.12, 2.33]}}, "run_times": ["r²SCAN relaxation in our DFT code (273 atoms): 41 s on 16 vCPUs (AMD EPYC).", "r²SCAN single point with a search for lower states in our DFT code, 4 runs (273 to 274 atoms): 156 to 236 s each on 16 vCPUs (AMD EPYC).", "sketches of the reaction's routes from a model of springs: 9 s on 2 vCPUs (AMD EPYC).", "searches for saddles and their ends with a learned potential, and not DFT (274 atoms): 14 s on one shared H100.", "r²SCAN single point in our DFT code, 3 runs (274 atoms): 53 to 59 s each on 16 vCPUs (AMD EPYC).", "r²SCAN relaxation of a reaction's end in our DFT code, 6 runs (274 atoms): 113 to 141 s each on 16 vCPUs (AMD EPYC).", "r²SCAN elastic band in our DFT code (274 atoms): 776 s on 16 vCPUs (AMD EPYC).", "HSE06 relaxation in our DFT code (273 atoms): 400 s on 16 vCPUs (AMD EPYC).", "HSE06 single point with a search for lower states in our DFT code (273 atoms): 607 s on 32 vCPUs (AMD EPYC).", "HSE06 relaxation of a reaction's end in our DFT code, 2 runs (274 atoms): 17 to 21 s each on one H100.", "HSE06 elastic band in our DFT code (274 atoms): 80 s on one H100.", "HSE06 single point with a search for lower states in our DFT code, 2 runs (274 atoms): 38 to 99 s each on one H200.", "HSE06 single point with a search for lower states in our DFT code (274 atoms): 39 s on one H100.", "HISS single point with a search for lower states in our DFT code, 2 runs (274 atoms): 57 to 76 s each on one H100.", "HISS single point with a search for lower states in our DFT code (273 atoms): 625 s on 32 vCPUs (AMD EPYC).", "HISS single point with a search for lower states in our DFT code (274 atoms): 53 s on one H200.", "r²SCAN displacements of hydrogen in our DFT code, 3 runs (274 atoms): 207 to 233 s each on 16 vCPUs (AMD EPYC)."]}